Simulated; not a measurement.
{"kind": "a ferroelectric domain wall's energy and its barrier to moving", "material": "AlN", "phase": "wurtzite (P6₃mc), whose non-polar parent has flat hexagonal layers. That phase is assumed, and needn't be the stable one, nor switch in practice", "condition": "on its own relaxed lattice", "wall": "180° wall on (11-20), the armchair inversion boundary", "method": "Plane-wave PAW DFT at 0 K, with no applied field and no zero-point energy, in our DFT code, whose builds are named with the runs below. The main method is r²SCAN+rVV10, on whose forces the structures were relaxed. The periodic cell has 60 sites and two walls, and is 23 Å long. Its first two vectors are the single domain's, and its third was free. The two domains were joined at a plane and relaxed, from 3 starts. The learned potential PET-MAD then relaxed 15 shaken or shifted copies of one wall, and found no other low form that passed our tests. The step is a climbing elastic band of 7 images, on which one wall moves by 1.55 Å to its next like place, everywhere at once. PET-MAD relaxed 4 starting paths, and DFT 1 of them, with steps that the potential proposed. All that was done again in r²SCAN and PBEsol, each from its own relaxed crystal. The values in LDA and HSE06 are single points on the main method's structures, stretched to each one's own lattice, which tend to agree better than separate relaxations would. Our DFT code's energies are on a 4×4×1 k-mesh through Γ, where the relaxations had it shifted, at a cutoff of 540 eV (510 in HSE06). Its search for lower electronic states was on for each of those points, which were closed shells, without spin. A real wall moves far more easily, by small nuclei and with the help of heat.", "numerical_checks": "In a few early wurtzites and PbTiO₃, VASP's wall energies and barriers on the same structures lay within 3% of these. In 19 walls a search three times as wide changed no energy by over 0.1%, and lowered no barrier by over 3.4 mJ/m² (7%). In short cells of 17 wurtzites and PbTiO₃ the RPA's wall energies lay 3 to 14% over r²SCAN's, and its barriers within 9%. In AgI, CuI and CuBr its energies were 25 to 290% higher, and its barriers up to 41%. In nine fluorites its energies lay within 3%, but for the Pbca wall's, which were about 10 mJ/m² (35 to 71%) lower, and its barriers were up to 54% higher. In longer cells GaN's values moved by under 1%, and the energy and barrier of PbTiO₃'s 90° wall by 1.5 and 11%.", "series": ["Domain walls in AlN, on its own relaxed lattice, changing the wall", "The 180° wall on (11-20), the armchair inversion boundary, in bulk AlN that is strained across its polar axis, changing the biaxial strain", "The 180° wall on (11-20), the armchair inversion boundary, in crystals of the wurtzite family on their own lattices, changing the crystal"], "lab_check": "No measured barrier or binding energy was found, nor any directly measured wall energy, so those are unchecked. The main method met five of six marks on walls' structure and gap, which were set beforehand. At GaN's (10-10) wall one domain's Ga layers lie 7.5 pm along c from the other's N layers, against a measured 8 ± 1 (7% less), and the wall expands by 4.7 pm, against 0 ± 4, which is the miss (1.7% of the planes' spacing; Labat et al., doi:10.1021/acsnano.5b03857). That plane is lower than (11-20), as is seen. The gap there is unchanged within 0.4%, where luminescence suggests a fall of 0.55% (arXiv:1607.04036). That met its mark only barely, so small changes of a gap shouldn't be trusted. In GaN with 31% Sc, the steps between facing columns are 2% larger for the metals, and 15% smaller for N, than those imaged in a film that its authors modelled at that share (arXiv:2312.08645).", "wall_energy_mJ_per_m2": {"r²SCAN+rVV10": 299.0, "r²SCAN": 284.7, "PBEsol": 294.1, "LDA": 309.7, "HSE06": 289.5}, "barrier_to_one_step_mJ_per_m2": {"r²SCAN+rVV10": 305.3, "r²SCAN": 305.6, "PBEsol": 278.5, "LDA": 293.7, "HSE06": 301.6}, "agreement": "The methods agree on the sign of the wall's energy, and span 8% of the largest value. The methods agree on the sign of the barrier, and span 9% of the largest value.", "frame": "The wall lies in the xy plane, with the domain A above it and B below, and a step moves it upwards, so that B grows. From the non-polar parent, A's cations are shifted against its anions towards +x, and B's towards −x, and at a 90° wall both towards +z as well. A row is a line of atoms along x.", "in_r²SCAN+rVV10": {"single_domain": {"lattice_Å": {"a": 3.104, "c": 4.973}, "change_of_polarisation_as_the_wall_passes_by_Berry_phases_µC_per_cm2": 269.7}, "expansion_across_the_wall_pm": 4, "offset_of_A's_cation_lattice_from_B's_along_x_and_y_pm": [69, 0], "rows_across_the_wall": {"columns": "element, height above the wall (Å), shift along x (Å) from the middle of its three anions in the basal plane and the two along c", "rows": ["Al -5.4 -0.588", "Al -5.4 -0.588", "Al -3.9 -0.589", "Al -3.9 -0.589", "Al -2.3 -0.592", "Al -2.3 -0.593", "Al -0.8 -0.479", "Al -0.8 -0.479", "Al 0.8 0.479", "Al 0.8 0.479", "Al 2.3 0.593", "Al 2.3 0.593", "Al 3.9 0.589", "Al 3.9 0.589", "Al 5.4 0.588", "Al 5.4 0.588"]}, "bonds_and_charges": {"about": "An ion's neighbours are the counter-ions within 1.27 times the mean of its three shortest bonds.", "in_a_domain": {"Al": {"ions_by_number_of_neighbours": {"4": 2}, "shortest_mean_longest_bond_Å": [1.886, 1.889, 1.898], "least_and_most_Bader_charge": [2.5, 2.5]}, "N": {"least_and_most_Bader_charge": [-2.5, -2.5]}}, "within_2.9_Å_of_the_wall": {"Al": {"ions_by_number_of_neighbours": {"4": 8}, "shortest_mean_longest_bond_Å": [1.854, 1.882, 1.915], "least_and_most_Bader_charge": [2.5, 2.5]}, "N": {"least_and_most_Bader_charge": [-2.5, -2.5]}}, "the_same_at_the_top_of_the_step": {"Al": {"ions_by_number_of_neighbours": {"3": 1, "4": 7}, "shortest_mean_longest_bond_Å": [1.84, 1.878, 1.964], "least_and_most_Bader_charge": [2.49, 2.51]}, "N": {"least_and_most_Bader_charge": [-2.52, -2.48]}}}, "step": {"wall's_area_in_the_cell_Å2": 26.7, "images'_energies_meV": [0, 113, 404, 509, 401, 509, 404, 121, 0], "share_of_the_step's_dipole_by_formal_charges": [0.0, 0.08, 0.21, 0.32, 0.5, 0.68, 0.79, 0.92, 1.0], "furthest_move": "Al, by 0.67 Å", "order": "The cell's 2 moving rows go one after another.", "field_that_would_tilt_every_image_below_the_start_to_first_order_MV_per_cm": 28.0}}, "in_r²SCAN": {"lattice_Å": {"a": 3.107, "c": 4.979}, "change_of_polarisation_as_the_wall_passes_by_Berry_phases_µC_per_cm2": 269.3}, "in_PBEsol": {"lattice_Å": {"a": 3.113, "c": 4.983}, "change_of_polarisation_as_the_wall_passes_by_Berry_phases_µC_per_cm2": 267.3}, "band_edges": {"about": "On the k-mesh, with the potentials lined up in the middles of the domains.", "r²SCAN+rVV10": {"gap_of_a_single_domain_eV": 4.894, "gap_of_the_cell_with_walls_eV": 4.76, "shifts_of_its_valence_and_conduction_edges_eV": [0.11, -0.02]}, "HSE06": {"gap_of_a_single_domain_eV": 5.629, "gap_of_the_cell_with_walls_eV": 5.5, "shifts_of_its_valence_and_conduction_edges_eV": [0.11, -0.02]}}, "structure_in_r²SCAN+rVV10": {"about": "The atoms within 5.5 Å of the plane where the domains were joined, in Å.", "cell": [[4.973, 0.0, 0.0], [0.0, 5.376, 0.0], [0.0, 2.687, 23.352]], "atoms": ["Al -0.272 4.391 -5.447", "Al 2.214 0.808 -5.447", "N 0.316 0.807 -5.447", "N 2.802 4.391 -5.447", "Al -0.273 1.704 -3.896", "Al 2.214 3.495 -3.896", "N 0.316 3.496 -3.894", "N 2.802 1.703 -3.894", "Al -0.275 4.393 -2.340", "Al 2.211 0.805 -2.340", "N 0.320 0.804 -2.345", "N 2.806 4.395 -2.345", "Al -0.261 1.723 -0.817", "Al 2.225 3.475 -0.818", "N 0.309 3.487 -0.812", "N 2.796 1.711 -0.812", "Al 0.412 4.411 0.824", "Al 2.898 0.787 0.824", "N -0.159 0.799 0.819", "N 2.327 4.399 0.819", "Al 0.426 1.705 2.346", "Al 2.912 3.493 2.346", "N -0.170 3.491 2.351", "N 2.316 1.707 2.351", "Al 0.423 4.391 3.903", "Al 2.909 0.807 3.903", "N -0.166 0.808 3.901", "N 2.321 4.390 3.901", "Al 0.422 1.703 5.453", "Al 2.908 3.495 5.453", "N -0.166 3.495 5.453", "N 2.320 1.703 5.453"]}, "run_times": ["r²SCAN+rVV10 relaxation of the unit cell in our DFT code, with starts or steps proposed by the learned potential PET-MAD, and its Berry phases (4 atoms): 26 s on 8 vCPUs (AMD EPYC).", "r²SCAN+rVV10 relaxations and elastic bands of a clean wall in our DFT code, with starts or steps proposed by the learned potential PET-MAD (60 atoms): 322 s on 8 vCPUs (AMD EPYC).", "r²SCAN+rVV10 single points in our DFT code, with a search for lower electronic states (60 atoms): 61 s on 8 vCPUs (AMD EPYC).", "LDA relaxation of the unit cell in our DFT code, with starts or steps proposed by the learned potential PET-MAD, and its Berry phases (4 atoms): 17 s on 8 vCPUs (AMD EPYC).", "LDA single points in our DFT code, with a search for lower electronic states (60 atoms): 21 s on 8 vCPUs (AMD EPYC).", "HSE06 relaxation of the unit cell in our DFT code, with starts or steps proposed by the learned potential PET-MAD (4 atoms): 19 s on 8 vCPUs (AMD EPYC).", "HSE06 single points in our DFT code, with a search for lower electronic states (60 atoms): 25 s on one H100.", "r²SCAN relaxation of the unit cell in our DFT code, with starts or steps proposed by the learned potential PET-MAD, and its Berry phases (4 atoms): 22 s on 8 vCPUs (AMD EPYC).", "r²SCAN relaxations and elastic bands of a clean wall in our DFT code, with starts or steps proposed by the learned potential PET-MAD (60 atoms): 317 s on 8 vCPUs (AMD EPYC).", "r²SCAN single points in our DFT code, with a search for lower electronic states (60 atoms): 34 s on 8 vCPUs (AMD EPYC).", "PBEsol relaxation of the unit cell in our DFT code, with starts or steps proposed by the learned potential PET-MAD, and its Berry phases (4 atoms): 20 s on 8 vCPUs (AMD EPYC).", "PBEsol relaxations and elastic bands of a clean wall in our DFT code, with starts or steps proposed by the learned potential PET-MAD (60 atoms): 355 s on 8 vCPUs (AMD EPYC).", "PBEsol single points in our DFT code, with a search for lower electronic states (60 atoms): 23 s on 8 vCPUs (AMD EPYC)."]}